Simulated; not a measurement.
{"formula": "Ba2Zn7F18", "space_group": "P-1", "property": "Seebeck coefficient against doping and temperature", "of": {"carriers": "electrons"}, "method": {"name": "Boltzmann equation at a constant relaxation time, on HSE06's bands with spin–orbit coupling, as our own script fitted them to its levels and r²SCAN's", "program": "The DFT code and BoltzTraP2 26.3.1", "known_error": "In our only tests with gaps over 1 eV in r²SCAN, on three oxides and TiCoSb, whose gaps reach 2.2 eV, it fell short of all 14 measured coefficients, typically by a third."}, "notes": ["BoltzTraP2 interpolated the bands from 202 k-points that symmetry leaves distinct, and misses further points near the edges by about 2 meV.", "Each mass is that of one parabolic band with as many electrons and the same conductivity or Seebeck coefficient.", "The values without an axis are for grains of all orientations side by side. In so low a symmetry the axes are the conductivity's principal ones, which are found anew at each doping and temperature.", "While one sign of carrier conducts, the coefficient depends on how the relaxation time changes with energy, and not on its length. The second set of values has scattering in proportion to the density of states, which in doped crystals missed measurements by more, nearly always falling short, and sometimes had the wrong sign.", "The highest power factor is sought among the dopings of 10¹⁷ to 10²¹ per cm³ that give the coefficient the carriers' own sign, and leave the Fermi level within 0.5 eV of the gap.", "Doping only moves the Fermi level in the static crystal's bands, which is crude at 10²¹ per cm³. Phonon drag and polarons are left out, and whether the crystal can be so doped or so heated isn't calculated.", "The remaining notes are on the crystal's structure and ground state.", "The gap of a halide in r²SCAN is typically 25 to 35% too narrow, by our tests."], "caution": "Some of these results are doubtful; see the notes after them.", "values": {"net_doping_per_cm3": [1e+18, 1e+19, 1e+20, 1e+21], "seebeck_coefficient_microvolt_per_K": {"300 K": [-402, -211, -67, null], "600 K": [-492, -296, -122, null], "900 K": [-545, -348, -164, null]}, "seebeck_coefficient_with_scattering_by_density_of_states_microvolt_per_K": {"300 K": [-353, -169, -45, null], "600 K": [-444, -250, -87, null], "900 K": [-496, -300, -122, null]}, "seebeck_coefficient_by_axis_microvolt_per_K": {"best conducting": {"300 K": [-402, -212, -68, null], "600 K": [-492, -296, -123, null], "900 K": [-545, -348, -165, null]}, "second": {"300 K": [-402, -211, -68, null], "600 K": [-492, -296, -122, null], "900 K": [-545, -348, -164, null]}, "third": {"300 K": [-402, -211, -67, null], "600 K": [-492, -296, -122, null], "900 K": [-544, -347, -163, null]}}, "conductivity_over_relaxation_time_1e18_per_ohm_m_s": {"300 K": [0.057, 0.56, 5.5, null], "600 K": [0.056, 0.55, 5.4, null], "900 K": [0.054, 0.54, 5.3, null]}, "conductivity_over_relaxation_time_by_axis_1e18_per_ohm_m_s": {"best conducting": {"300 K": [0.058, 0.58, 5.6, null], "600 K": [0.057, 0.57, 5.6, null], "900 K": [0.056, 0.56, 5.5, null]}, "second": {"300 K": [0.057, 0.57, 5.5, null], "600 K": [0.056, 0.56, 5.5, null], "900 K": [0.055, 0.55, 5.4, null]}, "third": {"300 K": [0.055, 0.55, 5.3, null], "600 K": [0.054, 0.53, 5.2, null], "900 K": [0.052, 0.52, 5.1, null]}}, "fermi_level_above_the_conduction_band_bottom_eV": {"300 K": [-0.06, 0.01, 0.15, null], "600 K": [-0.17, -0.04, 0.14, null], "900 K": [-0.3, -0.11, 0.11, null]}, "conductivity_mass_in_electron_masses": {"300 K": [0.5, 0.5, 0.51, null], "600 K": [0.51, 0.51, 0.52, null], "900 K": [0.52, 0.52, 0.53, null]}, "seebeck_mass_in_electron_masses": {"300 K": [0.49, 0.49, 0.5, null], "600 K": [0.49, 0.49, 0.5, null], "900 K": [0.5, 0.5, 0.5, null]}, "highest_power_factor_over_relaxation_time_1e10_W_per_m_K2_s": {"300 K": 2.9, "600 K": 8.1, "900 K": 15}, "doping_at_that_power_factor_per_cm3": {"300 K": 3e+19, "600 K": 9e+19, "900 K": 2e+20}, "seebeck_coefficient_at_that_power_factor_microvolt_per_K": {"300 K": -129, "600 K": -132, "900 K": -135}, "gap_of_these_bands_eV": 6.73}, "structure": {"cell": {"a": 7.015, "b": 7.298, "c": 7.484, "alpha": 94.25, "beta": 92.98, "gamma": 116.28}, "sites": [["Ba", "2i", 0.3152, 0.689, 0.1316], ["Zn", "1a", 0, 0, 0], ["Zn", "2i", 0.1792, 0.3804, 0.6941], ["Zn", "2i", 0.1913, 0.8717, 0.6794], ["Zn", "2i", 0.391, 0.2693, 0.3773], ["F", "2i", 0.0803, 0.283, 0.9299], ["F", "2i", 0.0925, 0.126, 0.263], ["F", "2i", 0.101, 0.6048, 0.7832], ["F", "2i", 0.1107, 0.7736, 0.4244], ["F", "2i", 0.2835, 0.0093, 0.9442], ["F", "2i", 0.2994, 0.1769, 0.6227], ["F", "2i", 0.3194, 0.5119, 0.4726], ["F", "2i", 0.4797, 0.561, 0.8233], ["F", "2i", 0.4982, 0.9264, 0.6838]], "relaxed_in": "r²SCAN", "starting_structure": "a measured one from the Crystallography Open Database"}, "ground_state": {"method": "r²SCAN", "program": "dft", "energy_above_hull_meV_per_atom": 0, "magnetic_order": "none"}, "notes_on_the_results": {"notes": ["The bands are r²SCAN's, corrected by a fit to HSE06's own levels at 40 k-points. Near the edges the fit misses a point that is left out of it by about 2 meV, on average.", "The bands have a gap of 6.73 eV, against a gap of 4.98 eV in r²SCAN with spin–orbit coupling.", "Within 0.3 eV of their bottom, the conduction bands have minima at Γ (one valley).", "A null Seebeck coefficient at one doping is where the Fermi level would lie over 0.5 eV beyond the gap, which wasn't calculated."]}, "run_times": {"this_property": ["r²SCAN+SOC single point with band energies, 6 runs (27 atoms, 36 k-points): from 29 s (bands at 10 k-points) to 75 s (bands at 61 k-points) on 16 vCPUs (AMD EPYC), summing to 5.4 min.", "Gaussian-process model of a hybrid's correction to the bands, 3 runs: 1 to 2 s each on 4 vCPUs (AMD EPYC), summing to 5 s.", "HSE06+SOC single point with band energies, 5 runs (27 atoms, 18 k-points, bands at 6 k-points, light settings): 1.7 to 1.9 min each on 32 vCPUs (AMD EPYC), summing to 9.1 min.", "BoltzTraP2, band interpolation and Boltzmann transport (27 atoms, 17 bands, 202 irreducible k-points): 7 s on 4 vCPUs (AMD EPYC).", "BoltzTraP2, band interpolation and search for valleys (27 atoms, 17 bands, 202 irreducible k-points): 4 s on 4 vCPUs (AMD EPYC).", "Together these used 6.3 vCPU-hours."]}}